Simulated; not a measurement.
{"formula": "Zr2IrGa", "space_group": "P2_1/m", "property": "plasma frequency and Fermi velocity", "method": {"name": "r²SCAN", "program": "The DFT code and BoltzTraP2 26.3.1", "known_error": "In our tests on 28 metals, its plasma frequencies missed the measured ones by 13% in the median and were mostly too high, most of all in the magnets Fe and FeSn, at 1.7 and 2.6 times the measured."}, "notes": ["BoltzTraP2 interpolated the bands from 944 irreducible k-points. The sums over the Fermi surface are at 300 K, without spin–orbit coupling. The plasma frequency is Drude's, unscreened. All electrons are taken to have one mean free path λ, which isn't calculated. Correlations that make electrons heavier are left out."], "values": {"plasma_frequency_eV": 2.67, "rms_fermi_velocity_1e5_m_per_s": 3.17, "resistivity_times_mean_free_path_1e-16_ohm_m2": 23.7, "lowest_plasma_frequency_eV": 2.1, "highest_plasma_frequency_eV": 3.15, "resistivity_times_mean_free_path_along_best_axis_1e-16_ohm_m2": 18.6, "resistivity_times_mean_free_path_along_worst_axis_1e-16_ohm_m2": 34.3}, "structure": {"cell": {"a": 5.501, "b": 4.197, "c": 7.067, "beta": 110.38}, "sites": [["Zr", "2e", 0.2012, 0.25, 0.4376], ["Zr", "2e", 0.2316, 0.25, 0.9155], ["Ir", "2e", 0.6539, 0.25, 0.2918], ["Ga", "2e", 0.6798, 0.25, 0.7879]], "relaxed_in": "r²SCAN", "starting_structure": "a calculated one from the Alexandria database"}, "ground_state": {"method": "r²SCAN", "program": "dft", "energy_above_hull_meV_per_atom": 9, "magnetic_order": "none"}, "notes_on_the_results": {"notes": ["The plasma frequency is 3.15 eV at 2° from c, 2.67 along b and 2.10 at 2° from the normal to the bc plane, with a root mean square of 2.67. On their own k-mesh, these sums have 0.52 states per eV and atom at the Fermi level.", "The resistivity times λ is 18.6 × 10⁻¹⁶ Ω m² at 2° from c, 22.8 along b and 34.3 at 2° from the normal to the bc plane, with a harmonic mean of 23.7."]}, "run_times": {"this_property": ["r²SCAN single point with band energies, 5 runs (8 atoms, 294 k-points): from 11 s (bands at 144 k-points) to 25 s (bands at 944 k-points) on 16 vCPUs (AMD EPYC), summing to 74 s.", "BoltzTraP2, band interpolation and Boltzmann transport, 3 runs (8 atoms, 7 bands): from 4 s (144 irreducible k-points) to 8 s (944 irreducible k-points) on 4 vCPUs (Intel Xeon), summing to 16 s.", "Together these used 21 vCPU-minutes."]}}